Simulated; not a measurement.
{"material": "amorphous Si₆₁Sr₂₁Ge₁₈ oxide", "family": "silicate glasses and oxynitrides", "design": {"base": "Si", "second": "Ge", "second_percent": 18, "third": "Sr", "third_percent": 21, "fourth": null, "fourth_percent": 0, "nitrogen": 0}, "nominal_atomic_percent": {"Ge": 6.45, "O": 64.16, "Si": 21.86, "Sr": 7.53}, "method": "The learned potential PET-MAD-S 1.6 cooled 6 melts of about 100 atoms (starting temperature 3800 to 4300 K) at 83 to 95 K/ps, with its pressure corrected to DFT's, to 45% of their starting temperature, and then to 300 K in a few ps. r²SCAN+rVV10 then relaxed each glass's atoms and volume at 0 K. Springs kept the hot anions from pairing. So fast a quench leaves more disorder than a real glass has, and the composition may really crystallise or unmix. VASP then calculated the cells in r²SCAN+rVV10 at one k-point, without spin. A cell counts as relaxed if no force is over 0.15 eV/Å. A learned potential proposes how the ions follow a strain or a field, and directions in which it slides are pinned. That can leave one cell's modulus a fifth too high. The moduli are Voigt's averages, an upper bound. Neighbours are counted within 1.32 times the cation's usual distance to its three nearest anions, and their means are over the cations. The mean bond length averages each kind of bond's median. The formation energy is from the elements' crystals and molecules, whose runs had their own cutoff and k-meshes, with no correction. The electrons' responses are plain r²SCAN's. The spectrum is of independent electrons on a finer mesh, with the empty bands raised by HSE06's shift. Tauc's line is fitted where α is 30,000 to 200,000 per cm, and no gap is given where it ends well below the cells' lowest transitions. The index is at 633 nm, from ε∞ in a finite field, with that spectrum's dispersion.", "check_against_measurements": {"summary": "Against measurements on dense films and bulk glasses of oxides and oxynitrides, this method's mean error, and its root-mean-square error in a change, were: density 1% low and 5% (45 cases); Young's modulus 18% low and 21% (29 cases); index 1% high and 3% (34 cases); dielectric constant κ 3% low and 37% (76 cases); Tauc gap 13% low and 23% (31 cases, and 1 with no value). Over amorphous materials of all sorts, they were 1% high and 2% for 50 bond lengths, and 1% high and 13% for 53 coordination numbers. No formation energy or thermal conductivity was compared.", "properties": {"density": {"bar": "met", "least_change_taken_as_resolved": "12%"}, "Young's modulus": {"bar": "missed, with an error in a change of 21% (23% among films), against a bar of 11% and 64% for predicting no change", "least_change_taken_as_resolved": "26%"}, "refractive index": {"bar": "missed, with an error in a change of 4.1% among films, against a bar of 3.5% and 19% for predicting no change", "least_change_taken_as_resolved": "7%"}, "dielectric constant κ": {"bar": "missed, with an error in a change of 37% (45% among films), against a bar of 15% and 90% for predicting no change", "least_change_taken_as_resolved": "57%"}, "Tauc gap": {"bar": "missed, with an error in a change of 23%, against a bar of 9% and 39% for predicting no change", "least_change_taken_as_resolved": "26%"}, "mean bond length": {"bar": "missed, with an error in a change of 2.7% among films, against a bar of 2% and 22% for predicting no change", "least_change_taken_as_resolved": "4%"}, "mean coordination number": {"bar": "missed, with an error in a change of 13% (15% among films), against a bar of 10% and 69% for predicting no change", "least_change_taken_as_resolved": "17%"}}}, "density_g_per_cm3": {"mean": 3.131, "standard_error": 0.049, "cells": 6}, "youngs_modulus_gpa": {"mean": 65.248, "standard_error": 4.28, "cells": 5}, "refractive_index": {"mean": 1.568, "standard_error": 0.006, "cells": 4}, "static_dielectric_constant": {"mean": 6.335, "standard_error": 0.104, "cells": 4}, "tauc_gap_ev": {"mean": 5.748, "standard_error": 0.122, "cells": 4}, "mean_coordination": {"mean": 4.602, "standard_error": 0.037, "cells": 6}, "mean_bond_length_angstrom": {"mean": 1.954, "standard_error": 0.009, "cells": 6}, "formation_energy_ev_per_atom": {"mean": -2.815, "standard_error": 0.014, "cells": 6}, "reuss_lower_bound_on_youngs_modulus_gpa": 58.908, "neighbours": {"Ge": {"O": {"number": 4.205, "median_distance_angstrom": 1.767}}, "O": {"Ge": {"number": 0.424, "median_distance_angstrom": 1.767}, "Si": {"number": 1.367, "median_distance_angstrom": 1.626}, "Sr": {"number": 0.778, "median_distance_angstrom": 2.631}}, "Si": {"O": {"number": 4.008, "median_distance_angstrom": 1.626}}, "Sr": {"O": {"number": 6.689, "median_distance_angstrom": 2.631}}}, "spectrum": {"note": "Near and below the gap it includes the defect states that so fast a quench leaves.", "photon_energy_ev": [4.7, 5.2, 5.7, 6.2, 6.7, 7.2, 7.7, 8.2, 8.7], "epsilon_2": [0.0, 0.007, 0.045, 0.103, 0.179, 0.33, 0.548, 0.776, 0.946]}, "notes_on_the_results": {"remarks": ["Cell 4 gave no elastic constants. They came out unstable, which this method's noise can cause.", "HSE06's highest filled and lowest empty levels at Γ, which may be a defect's, lie 5.36, 4.98, 4.71, 5.04 eV apart in the cells. It puts the six levels on each side of the gap 1.22 eV further apart, on average, than r²SCAN does.", "Tauc's line is fitted to the cells' mean r²SCAN spectrum of independent electrons, raised by that much, where α is 30,000 to 200,000 cm⁻¹. α first reaches 10,000 cm⁻¹ at 5.85 eV and 100,000 cm⁻¹ at 7.60 eV.", "The cells' own indices are 1.584, 1.562, 1.568, 1.556, and those cells' mean density is 3.065 g/cm³."]}, "run_times": ["melt and quench on the learned potential PET-MAD-S 1.6 (with VASP's single points, to correct its pressure), 6 runs (100 to 101 atoms): 5,412 to 9,518 s each on 4 vCPUs (AMD EPYC).", "r²SCAN+rVV10 relaxation in VASP, 6 runs (100 to 101 atoms): 281 to 3,084 s each on 16 vCPUs (AMD EPYC, Intel Xeon).", "r²SCAN response to a field in VASP, 4 runs (100 to 101 atoms): 821 to 1,958 s each on 16 vCPUs (AMD EPYC, Intel Xeon).", "r²SCAN+rVV10 force constants in VASP, 4 runs (100 to 101 atoms): 883 to 1,599 s each on 16 vCPUs (AMD EPYC, Intel Xeon).", "r²SCAN+rVV10 elastic constants in VASP, 5 runs (100 to 101 atoms): 788 to 1,385 s each on 16 vCPUs (AMD EPYC).", "HSE06 levels in VASP, 4 runs (100 to 101 atoms): 141 to 215 s each on 16 vCPUs (AMD EPYC).", "r²SCAN optical spectrum in VASP, 4 runs (100 to 101 atoms): 395 to 768 s each on 16 vCPUs (AMD EPYC).", "r²SCAN response to a field in VASP (again, by damped steps, as the Born charges had missed their sum rule), 3 runs (100 to 101 atoms): 2,199 to 8,484 s each on 16 vCPUs (AMD EPYC).", "r²SCAN+rVV10 elastic constants in VASP, with no result: 982 s on 16 vCPUs (AMD EPYC)."]}